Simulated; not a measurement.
{"formula": "BaSrBi", "space_group": "P4/nmm", "property": "electric field gradients and quadrupole couplings", "method": {"name": "r²SCAN+rVV10", "program": "dft", "known_error": "In our tests on 74 crystals, none a known magnet or with a U, 83 quadrupole couplings lay typically 10% from the measured ones, but small ones can be far off, and in four salts with nearly degenerate d orbitals Fe's Mössbauer splittings were mostly 1.6 to 3 times too large."}, "notes": ["The gradients are for atoms at rest. Vzz is the tensor's principal value of largest size. A coupling is the size of eQVzz/h, for the isotope's tabulated quadrupole moment Q (Stone, IAEA, INDC(NDS)-0833, 2021, and for Bi arXiv:2503.19488). The gradients are calculated with harder PAW data than usual, which can change the gradients at elements other than Bi by about a tenth.", "Spin–orbit coupling is left out, which can move the gradients at and beside Bi. In our tests it moved some heavy elements' by next to nothing, and Bi's in Bi₂Se₃ by over half.", "The gradients are those of the magnetic state, whose order, uneven filling of the orbitals or slight distortion can give a site a gradient or an asymmetry that the structure's symmetry forbids. Where it makes a site's atoms differ, the largest is given. An NQR line leaves out the hyperfine field of that order, which would split it."], "caution": "Some of these results are doubtful; see the notes after them.", "structure": {"origin_choice": 2, "cell": {"a": 5.136, "c": 9.525}, "sites": [["Ba", "2c", 0.25, 0.25, 0.3544], ["Sr", "2a", 0.75, 0.25, 0], ["Bi", "2c", 0.25, 0.25, 0.7406]], "relaxed_in": "r²SCAN+rVV10", "starting_structure": "a calculated one from the Alexandria database"}, "values": {"sites": {"Ba": {"Vzz_1e21_V_per_m2": -1.17, "asymmetry": 0.0, "isotope": "137Ba", "quadrupole_coupling_size_MHz": 6.7, "highest_NQR_line_MHz": 3.35}, "Sr": {"Vzz_1e21_V_per_m2": -3.63, "asymmetry": 0.0, "isotope": "87Sr", "quadrupole_coupling_size_MHz": 26.7, "highest_NQR_line_MHz": 4.46}, "Bi": {"Vzz_1e21_V_per_m2": 7.19, "asymmetry": 0.0, "Vzz_axis": "along c (towards a neighbouring Ba)", "isotope": "209Bi", "quadrupole_coupling_size_MHz": 73.3, "highest_NQR_line_MHz": 12.2}}}, "ground_state": {"method": "r²SCAN+rVV10", "program": "dft", "energy_above_hull_meV_per_atom": 45, "magnetic_order": "antiferromagnetic"}, "notes_on_the_results": {"notes": ["By Löwdin's projections, Bi's p orbital along the axis of Vzz holds 1.30 electrons, and the two across it 1.31 each on average. These counts move charge from anions to cations, so they compare only between sites with like neighbours, and to about 0.03 electron. In our tests an imbalance of under 0.2 electron followed the gradient poorly.", "At Ba and Sr, a coarser mesh of k-points may change the gradient by up to a quarter, or by 0.04 × 10²¹ V/m² where it is small.", "The remaining notes are on the crystal's structure and ground state.", "The crystal lies 45 meV per atom above another structure of this formula, one from our own calculations in space group I4/mmm.", "DFT often gives a metal weak moments that the real one lacks, so this one's may not be real.", "The ground state's bands, in r²SCAN+rVV10, touch or overlap only slightly, and that functional can close a real gap.", "Spin–orbit coupling takes the ground state's density of states at the Fermi level from 0.04 to 0.13 per eV per atom."]}, "run_times": {"this_property": ["r²SCAN+rVV10 single point with electric field gradients, 2 runs (12 atoms, spin-polarised, 800 eV cutoff): 68 s (196 k-points) and 96 s (392 k-points) on 16 vCPUs (AMD EPYC).", "r²SCAN+rVV10 single point (12 atoms, 196 k-points, spin-polarised): 32 s on 16 vCPUs (AMD EPYC).", "Together these used 52 vCPU-minutes."]}}